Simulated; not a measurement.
{"formula": "CaAg5Ga7", "space_group": "Imm2", "property": "orbital make-up of the electronic states", "method": {"name": "r²SCAN, with Löwdin's projections of the states", "program": "our DFT code", "known_error": "In our tests on 61 crystals, our DFT code and VASP agreed within 0.05 eV on a centre and 1 point on a share nine times in ten, but another choice of orbitals often changes a share by 10 to 60% of itself, and typically moves a centre by 0.1 eV, or by 0.3 for an early metal's d and 0.7 for a metal's p."}, "notes": ["Our DFT code projects the states on free atoms' orbitals, made orthogonal by Löwdin's method, and our own script averages over energy, so counts and shares are approximate.", "A shell's centre is the mean energy of the middle 80% of its filled states, over all its element's atoms, and its marks are the means around their 10% and 90% points. Its count includes its share of the bonds, so a formally empty shell has one too.", "Energies are from the Fermi level, and states are counted down to −12 eV, or −17 for Ga 4s and Ga 4p. A shell may have gaps between its marks, so its centre is a mean and needn't be a level. Weight in a distant band can pull a mark far out, and the centre too.", "Densities of states are of both spins, and are converged to about 5%, except beside narrow peaks and in dips. Those at the Fermi level are averaged over about 0.1 eV, so beside a steep edge they take in its tail.", "The rest of the states lies in shells that aren't named, such as most elements' outer s, or in no orbital, as between the atoms. Most metals' empty p shells aren't projected on, so their neighbours' counts and shares take in part of that weight.", "The empty d shell of Ca is projected on for the shares, and not for the counts.", "The d shell of Ca is wide enough to take in part of the neighbours' states, so its weight at the Fermi level can be too high."], "values": {"filled_shells": {"Ag 4d": {"electrons_per_atom": 9.7, "centre_eV": -5.55, "lower_mark_eV": -6.9, "upper_mark_eV": -4.2}, "Ga 4s": {"electrons_per_atom": 1.3, "centre_eV": -6.15, "lower_mark_eV": -9.7, "upper_mark_eV": -1.4}, "Ga 4p": {"electrons_per_atom": 2.3, "centre_eV": -3.62, "lower_mark_eV": -8.1, "upper_mark_eV": -0.6}}, "states_at_the_fermi_level_per_eV_per_atom": 0.27, "mean_states_per_eV_per_atom_in_ranges_from_the_fermi_level": {"−1.5 to 0 eV": 0.32, "−0.3 to 0 eV": 0.3, "0 to 0.3 eV": 0.28, "0 to 1.5 eV": 0.29}, "shares_at_the_fermi_level_percent": {"Ga 4p": 53, "Ga 4s": 19, "Ca 3d": 9, "Ag 4d": 8, "the rest": 11}, "states_at_the_fermi_level_per_eV_per_atom_of_its_element": {"Ca 3d": 0.32, "Ag 4d": 0.053, "Ga 4s": 0.094, "Ga 4p": 0.27}}, "structure": {"cell": {"a": 5.623, "b": 9.308, "c": 9.035}, "sites": [["Ca", "2a", 0, 0, 0], ["Ag", "2b", 0, 0.5, 0.2877], ["Ag", "8e", 0.249, 0.2559, 0.7457], ["Ga", "2a", 0, 0, 0.3585], ["Ga", "2a", 0, 0, 0.6463], ["Ga", "2b", 0, 0.5, 0.728], ["Ga", "4d", 0, 0.2898, 0.4942], ["Ga", "4d", 0, 0.3552, 0.0046]], "relaxed_in": "r²SCAN", "starting_structure": "a calculated one from the Alexandria database"}, "ground_state": {"method": "r²SCAN", "program": "our DFT code", "energy_above_hull_meV_per_atom": 72, "magnetic_order": "none"}, "notes_on_the_results": {"notes": ["Within 1.5 eV of the Fermi level the density of states, per eV and atom and averaged over about 0.1 eV, is highest (0.39) at the lower end of that range. Within 1.5 eV of the Fermi level it is lowest (0.25) at −1.05 eV."]}, "run_times": {"this_property": ["Our DFT code, r²SCAN single point with density of states, 2 runs (13 atoms, 8×8×8 k-mesh, 14×14×14 k-mesh for the density of states): 3.1 to 3.3 min each on 16 vCPUs (Intel Xeon).", "Of these, the runs added for the analysis of the shells (methods run: r²SCAN) used 53 vCPU-minutes.", "Of these, the runs added for the analysis of the Fermi level (methods run: r²SCAN) used 50 vCPU-minutes.", "A calculation may also rest on runs that weren't added for it."]}}